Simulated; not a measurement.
{"formula": "KHI", "space_group": "R3m", "property": "refractive index and optical absorption", "method": {"name": "r²SCAN with spin–orbit coupling, by independent particles, with the shift that would give HSE06's gap without the coupling, and without excitons, local fields or phonons", "program": "dft", "known_error": "In our tests it missed 15 measured gaps of compounds of Tl, Pb or Bi by 0.4 eV on average, mostly too low, and eight refractive indices were 4% too high."}, "notes": ["Each transition is smeared by 0.1 eV, which limits how well an onset is placed.", "The onsets rest on HSE06's gap, which is too narrow in such halides, and leave out excitons, which lower a real edge and so take back part of that error. In our tests on five, that gap lay from 1.5 eV under the measured edge of absorption to 0.3 above it.", "The remaining notes are on the crystal's structure and ground state.", "The gap in r²SCAN+rVV10 is typically 20 to 30% too narrow, by our tests.", "With spin–orbit coupling a gap in r²SCAN+rVV10 is usually too narrow, so it needn't be nearer the real one than the gap without."], "structure": {"cell": {"a": 4.875, "c": 25.907}, "sites": [["K", "3a", 0, 0, 0], ["K", "3a", 0, 0, 0.1683], ["H", "3a", 0, 0, 0.3214], ["H", "3a", 0, 0, 0.3503], ["I", "3a", 0, 0, 0.5817], ["I", "3a", 0, 0, 0.754]], "relaxed_in": "r²SCAN+rVV10", "starting_structure": "a calculated one from the Alexandria database"}, "values": {"refractive_index_at_long_wavelengths": 1.73, "electronic_permittivity": 3.0, "refractive_index_at_589_nm": 1.77, "refractive_index_at_589_nm_by_polarisation": {"across c": 1.77, "along c": 1.78}, "birefringence_at_long_wavelengths": 0.014, "birefringence_at_589_nm": 0.014, "abbe_number": 27, "onset_of_direct_absorption_at_1_per_μm_eV": 5.19, "onset_above_band_gap_eV": 0.02, "onset_of_direct_absorption_at_10_per_μm_eV": 5.64, "direct_absorption_at_589_nm_per_μm": 0, "efficiency_of_an_ideal_solar_cell_0.5_μm_thick_by_direct_absorption_percent": 0.0}, "ground_state": {"method": "r²SCAN+rVV10", "program": "dft", "energy_above_hull_meV_per_atom": 7, "magnetic_order": "none"}, "notes_on_the_results": {"notes": ["Every transition is moved up by 0.42 eV, which without the coupling would make the least direct gap 5.49 eV, as in HSE06. The coupling narrows r²SCAN's least direct gap by 0.31 eV, to 4.75 eV, which the shift makes 5.18 eV. It narrows r²SCAN's band gap by 0.31 eV, and the same change turns the 5.49 eV in HSE06 into 5.18 eV.", "Some polarisation reaches 1 per μm at 5.18 eV, and at 5.43 eV all of them do, a spread of 0.25 eV. By axis, it is first reached at 5.18 eV across c and 5.43 eV along c.", "Up to 12 eV, the mean ε₂, smoothed by 0.1 eV, has a peak of 5.1 at 6.8 eV.", "Without the coupling, by the same functional and shift, absorption would reach 1 per μm at 5.49 eV, which is at its band gap of 5.49 eV; the spread between polarisations would be 0.24 eV; the index at 589 nm would be 1.77; the Abbe number would be 27.9; a film's efficiency would be 0.0%."]}, "run_times": {"this_property": ["r²SCAN single point, 2 runs (6 atoms): 6 s (50 k-points) and 9 s (256 k-points) on 4 vCPUs (Intel Xeon).", "r²SCAN single point with band energies, 2 runs (6 atoms, 50 k-points): 7 s (bands at 14 k-points) and 17 s (bands at 56 k-points) on 4 vCPUs (Intel Xeon).", "HSE06 single point with band energies (6 atoms, 32 k-points, bands at 2 k-points): 14 s on 16 vCPUs (Intel Xeon).", "r²SCAN+SOC single point with band energies (6 atoms, 50 k-points, with a search for the band edges over many further k-points): 11 s on 16 vCPUs (Intel Xeon).", "r²SCAN+SOC single point with independent-particle optics (6 atoms, 81 k-points, 10,125-point k-mesh for the optics, 118 bands): 7.8 min on 16 vCPUs (Intel Xeon).", "r²SCAN single point with independent-particle optics (6 atoms, 81 k-points, 10,125-point k-mesh for the optics, 59 bands): 99 s on 16 vCPUs (Intel Xeon).", "r²SCAN single point with independent-particle optics (6 atoms, 108 k-points, 59 bands, k·p interpolation between the k-points): 25 s on 4 vCPUs (Intel Xeon).", "Together these used 2.7 vCPU-hours."]}}